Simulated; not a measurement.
{"step": "Rh(CH2CHCH)* → Rh* + CH2CHCH*", "face": "RhAl(110)", "about": "Part of a network of reactions for the thermal atomic layer deposition of RhAl on itself. The slab was cut from the crystal at rev-vdW-DF2's lattice (a = 2.990 Å), and is 6.4 Å thick, with its lowest 50% of atoms held and Al and Rh outermost. In rev-vdW-DF2 it had the lowest surface energy of 8 endings of 5 low-index faces that aren't polar, each in its smallest cell, at chemical potentials midway between those of the film's equilibria with its two neighbouring solids. In rev-vdW-DF2's tests of this slab with Cl, CO and an adatom, a finer k-mesh than the energies' moved an energy of adsorption by up to 0.04 eV (2.3%), a wider cell (where the site was the same) by 0.009 eV (0.5%), and more held layers by 0.06 eV (3.7%), where the percentages are of those energies' mean size.", "method": "Plane-wave PAW DFT in our DFT code. rev-vdW-DF2 made the structures and vibrations, from starts that learned potentials proposed, and r²SCAN+rVV10, optB88-vdW and RPBE are single points on those structures. optB88-vdW is close kin to rev-vdW-DF2, so their agreement shows little, and RPBE has no dispersion, so it binds large fragments too weakly. A star marks what is adsorbed. Each fragment is alone in its cell on a clean face, where a film that grows is crowded and rough. Energies are electronic, with no zero-point energy unless they say so. The slab is Al32Rh32, with its lowest 32 atoms held, in a cell of 1.01 nm² by 25 Å, with a dipole correction. Its k-mesh is 2×2 shifted for structures and 3×3 for energies, which are extrapolated from a Gaussian smearing of 0.2 eV. Each energy had a search for lower electronic states. rev-vdW-DF2's also tested for a magnet, and the other methods have spin only where it found one. Wavenumbers are with the slab held still, so by the reduced mass the stretch of a bond to one of its atoms is too low, by up to about half where that atom is much the lighter. Reactants and products are each at their lowest found, and apart, from runs that aren't among those timed here. Atoms count as bonded within 1.22 times the sum of their covalent radii plus 0.1 Å, and hollows of different stacking aren't told apart.", "search": "The learned potential PET-MAD began 32 scans, and refined the lowest, which it also tried at 24 other places. Another learned potential climbed from 32 copies of the lowest tops. DFT tried 3 of the lowest paths, and a lower one may exist. Moves between sites and conformers are taken to be faster than the step. One calculator jumped between all these structures, which is the likely cause of any warning on its trajectory's energy.", "known_errors": ["Against 15 barriers of small molecules on Ru, Rh, Ir and NiAl, derived from measurements (three are those of functionals that match molecular beams, one of them RPBE), the mean absolute error was 0.41 eV (46% of the mean size) in rev-vdW-DF2, 0.50 (55%) in r²SCAN+rVV10, 0.35 (39%) in optB88-vdW and 0.16 (18%) in RPBE. On average rev-vdW-DF2 put the 7 from the gas 0.56 eV (77%) too low, the 5 splittings on the surface 0.29 eV (31%) too low and the 3 recombinations 0.28 eV (22%) too high. In rev-vdW-DF2, 29 differences between them of over 0.2 eV (0.87 on average) were 58% off, and 86% had the right sign. So rev-vdW-DF2 missed our pass mark (0.2 eV and 25%, with differences under 50% off and 85% right in sign). RPBE met it. Trends between faces are barely tested. No measured case had a halogen, a precursor or a large ligand, or was on Mo or a silicide.", "In all 26 whole reactions that were checked against tabulated enthalpies (of metal halides, carbonyls and RuO₄), all four methods put the way from the gaseous precursor to the film too far uphill, by a mean 1.6 to 1.9 eV a molecule (47% to 57% of the mean size). Their spread doesn't show this error, and how it's shared among the steps is unknown.", "A random 162 steps were searched again on PET-MAD alone, about three times as hard and from another seed. In rev-vdW-DF2 its top was over 0.1 eV lower (about 14% of a typical barrier) in 24, and that much higher in 11. Only 10 of the lower ones were converged saddles that lead to the products, and those were at most 0.5 eV lower.", "As a test of the program alone, VASP made r²SCAN+rVV10 single points on the same structures for 1099 steps of smaller fragments without spin. Its barriers differed from our DFT code's by a mean 0.004 eV (0.6% of their mean size), and by at most 0.03."], "outcome": "The top is a saddle that was converged on DFT's forces, with a negative curvature along its mode. DFT relaxations from its two sides gave the structures before and after it. Those could stop at 0.05 eV/Å, so either may be a shelf and no true minimum.", "top_above_the_reactants_eV": {"rev-vdW-DF2": 0.94, "r²SCAN+rVV10": 0.96, "optB88-vdW": 0.87, "RPBE": 0.9, "range": "0.09 eV, 10% of their mean size (0.09 eV without RPBE)"}, "reaction_energy_eV": {"rev-vdW-DF2": 0.7, "r²SCAN+rVV10": 0.66, "optB88-vdW": 0.64, "RPBE": 0.62, "range": "0.08 eV, 12% of their mean size (0.06 eV without RPBE)", "signs": "agree"}, "rates": {"about": "By transition-state theory, at kT/h over the highest in free energy of the top and the two sides, with no tunnelling, diffusion or count of equivalent paths. Where two fragments meet, a constant is per site, and is to be multiplied by both coverages. The adsorbate's atoms vibrate harmonically on a rigid slab, with imaginary modes and those under 50 cm⁻¹ raised to that, which understates the entropy of what is loosely bound.", "°C": [200, 300, 400], "forward": {"rev-vdW-DF2_zero_point_change_to_the_top_eV": -0.04, "rev-vdW-DF2_prefactor_over_the_top_at_300_°C_per_s": "1.5e+13", "log10_rate_constant_per_s": {"rev-vdW-DF2": [3.5, 5.2, 6.5], "r²SCAN+rVV10": [3.3, 5.1, 6.3], "optB88-vdW": [4.3, 5.9, 7.0], "RPBE": [4.0, 5.6, 6.8], "range": [1.0, 0.8, 0.7], "range_without_RPBE": [1.0, 0.8, 0.7]}}, "backward": {"rev-vdW-DF2_zero_point_change_to_the_top_eV": -0.02, "rev-vdW-DF2_prefactor_over_the_top_at_300_°C_per_s": "9.4e+12", "log10_rate_constant_per_s": {"rev-vdW-DF2": [10.6, 11.0, 11.3], "r²SCAN+rVV10": [10.0, 10.6, 10.9], "optB88-vdW": [10.7, 11.1, 11.4], "RPBE": [10.2, 10.7, 11.1], "range": [0.7, 0.5, 0.5], "range_without_RPBE": [0.7, 0.5, 0.5]}}}, "in_rev-vdW-DF2": {"apart": {"Rh(CH2CHCH)*": "Rh to 2 Al and 2 Rh; C to 1 Rh (×3)", "Rh*": "Rh to 2 Al and 2 Rh", "CH2CHCH*": "C to 1 Al and 1 Rh (×2); C to 1 Al"}, "along_the_path": {"before": {"eV_against_the_top_on_the_structures_mesh": -0.27, "parting_Rh1–C4_Å": 2.19, "bonded": "Rh to 2 Al and 2 Rh; C to 1 Al and 1 Rh; C to 1 Rh"}, "top": {"eV_against_the_top_on_the_structures_mesh": 0.0, "parting_Rh1–C4_Å": 2.92, "bonded": "Rh to 2 Al and 2 Rh; C to 1 Al and 1 Rh; C to 1 Rh"}, "after": {"eV_against_the_top_on_the_structures_mesh": -0.11, "parting_Rh1–C4_Å": 4.07, "bonded": "Rh to 2 Al and 2 Rh; C to 1 Al and 1 Rh; C to 1 Al; C to 1 Rh"}}, "at_the_top": {"bonds_to_the_slab_Å": {"Rh1–Al(s)": [2.31, 2.34], "Rh1–Rh(s)": [2.69, 2.87], "C2–Rh(s)": [2.13], "C2–Al(s)": [2.52], "C6–Rh(s)": [2.17]}, "own_bonds_Å": {"C2–H3": 1.1, "C2–C4": 1.37, "C4–H5": 1.11, "C4–C6": 1.49, "C6–H7": 1.11, "C6–H8": 1.1}, "bader_charge_e": -1.6, "bader_charges_e": {"Rh1": -0.96, "C2": -0.46, "H3": 0.04, "C4": -0.09, "H5": 0.02, "C6": -0.18, "H7": 0.01, "H8": 0.01}, "work_function_eV": {"clean": 5.05, "with_it": 4.44}, "d_band_centre_of_the_bonded_atoms_when_clean_eV": -1.61, "largest_move_of_a_slab_atom_Å": 0.16, "wavenumbers_cm-1": "65i 71 100 130 145 182 202 326 405 543 604 677 891 923 1021 1077 1162 1250 1376 1461 2893 2917 2957 2999", "structure_Å": "Rh1 0.00 0.00 1.60; C2 2.46 1.85 1.72; H3 3.14 1.30 2.39; C4 1.41 2.43 2.40; H5 1.39 2.24 3.49; C6 0.39 3.42 1.95; H7 0.69 4.41 2.35; H8 -0.58 3.19 2.42; Al(s) 0.74 1.33 -0.13; Al(s) -1.12 -1.31 0.01; Rh(s) 1.61 -1.23 -0.16; Rh(s) -1.90 1.23 -0.15; Al(s) 2.45 3.67 -0.02; Rh(s) 3.32 1.25 -0.13; Rh(s) -0.14 3.73 -0.13"}}, "run_times": ["a search for a fragment's poses with the learned potential PET-MAD (72 atoms): 281 s on 16 vCPUs (AMD EPYC).", "a search for a step's saddles with the learned potential PET-MAD (72 atoms): 1,260 s on 16 vCPUs (AMD EPYC).", "rev-vdW-DF2 search for a saddle and its ends in our DFT code, with the learned potential PET-MAD choosing the steps, 2 runs (72 atoms): 424 to 1,391 s each on 16 vCPUs (AMD EPYC, Intel Xeon).", "rev-vdW-DF2 relaxation of a slab in our DFT code (64 atoms): 21 s on 16 vCPUs (AMD EPYC).", "rev-vdW-DF2 single point on a slab in our DFT code, with a search for lower electronic states, 3 runs (64 to 72 atoms): 12 to 259 s each on 16 vCPUs (AMD EPYC, Intel Xeon).", "r²SCAN+rVV10 single point on a slab in our DFT code, with a search for lower electronic states, 2 runs (64 to 72 atoms): 72 to 96 s each on 16 vCPUs (AMD EPYC).", "optB88-vdW single point on a slab in our DFT code, with a search for lower electronic states, 2 runs (64 to 72 atoms): 21 to 92 s each on 16 vCPUs (AMD EPYC, Intel Xeon).", "RPBE single point on a slab in our DFT code, with a search for lower electronic states, 2 runs (64 to 72 atoms): 18 to 40 s each on 16 vCPUs (AMD EPYC, Intel Xeon).", "searches for saddles and their ends with a learned potential, and not DFT (72 atoms): 28 s on one shared H100.", "rev-vdW-DF2 force constants of an adsorbate by finite differences in our DFT code, 2 runs (72 atoms): 361 to 393 s each on 16 vCPUs (Intel Xeon)."]}